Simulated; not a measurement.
{"formula": "Ca5Ir2", "space_group": "C2/c", "property": "relaxed structure and formation energy", "method": {"name": "r²SCAN", "program": "our DFT code", "known_error": "On alloys and other crystals with few anions or none in our tests, it missed measured formation enthalpies by 0.05 eV per atom and volumes by 1.5% on average. Its competing phases and elements may have used one too. Put on one zero, their energies agreed within 0.13 meV per atom in nine of ten, but about one magnetic run in fifty ended in another state."}, "notes": ["A learned potential took the relaxation's first steps, and DFT finished it. No distortion of lower symmetry was looked for, except any that an order of spins or orbitals brings, so the crystal may be unstable against one.", "The values with spin–orbit coupling rest on a further run, with no atom moved. All the others leave it out. In our tests on six compounds, our DFT code and VASP differed by 0.01 eV per atom on average in the coupling's effect on the formation energy.", "The hull is built from a list of measured and predicted phases of these elements, in the same method. Most of those were relaxed by a learned potential and then loosely by DFT, which in a few left the potential's cell as it was.", "In our tests the cohesive energies of 22 transition metals missed by 0.4 eV per atom on average, and a compound carries its elements' errors in proportion.", "The states at the Fermi level are averaged over about 0.1 eV.", "A label such as Ca1 counts that element's sites, in the structure's order.", "The formation energy is relative to fcc Ca and fcc Ir.", "Our list of phases has no other structure of this formula, so none was compared."], "values": {"formation_energy_eV_per_atom": -0.347, "energy_above_hull_meV_per_atom": 0, "cohesive_energy_eV_per_atom": 3.87, "band_gap_eV": 0.0, "states_at_fermi_level_per_eV_per_atom": 0.39, "unenhanced_sommerfeld_coefficient_mJ_per_K2_per_mol_of_atoms": 0.92, "density_g_per_cm3": 5.07, "volume_Å3_per_atom": 27.38, "magnetic_order": "none", "formation_energy_with_spin_orbit_eV_per_atom": -0.314, "band_gap_with_spin_orbit_eV": 0.0, "states_at_fermi_level_with_spin_orbit_per_eV_per_atom": 0.39, "dimensions_of_bonding": 3, "is_polar": false, "nearest_neighbours_Å": {"Ca–Ir": 2.84}, "neighbours": {"Ca1": "4 Ir (2 at 2.95 and 2 at 3.02 Å) and 6 Ca (2 at 3.40, 2 at 3.44 and 2 at 3.62 Å)", "Ca2": "3 Ir (1 at 2.84, 1 at 2.88 and 1 at 3.30 Å, the nearest two 136° apart) and 9 Ca at 3.44 to 3.99 Å", "Ca3": "3 Ir (1 at 2.90, 1 at 2.99 and 1 at 3.02 Å) and 7 Ca at 3.40 to 3.82 Å", "Ir": "8 Ca at 2.84 to 3.30 Å"}, "lowest_mixture_of_other_formulas": [{"formula": "Ca3Ir", "space_group": "Pnma", "share_of_atoms": 0.8, "formation_energy_eV_per_atom": -0.327, "structure_is_from": "Alexandria"}, {"formula": "Ca4Ir3", "space_group": "C2/c", "share_of_atoms": 0.2, "formation_energy_eV_per_atom": -0.42, "structure_is_by_analogy": true}], "energy_above_that_mixture_meV_per_atom": -1}, "structure": {"cell": {"a": 15.779, "b": 6.425, "c": 7.632, "beta": 97.77}, "sites": [["Ca", "4e", 0, 0.0768, 0.25], ["Ca", "8f", 0.087, 0.3839, 0.9183], ["Ca", "8f", 0.2174, 0.0812, 0.3251], ["Ir", "8f", 0.1104, 0.2131, 0.5844]], "relaxed_in": "r²SCAN", "before_relaxation": {"source": "a calculated one from the Alexandria database", "space_group": "C2/c", "cell": {"a": 15.865, "b": 6.442, "c": 7.671, "beta": 97.83}, "sites": [["Ca", "4e", 0, 0.0795, 0.25], ["Ca", "8f", 0.087, 0.3819, 0.9195], ["Ca", "8f", 0.2182, 0.0802, 0.325], ["Ir", "8f", 0.1102, 0.2118, 0.5839]]}}, "notes_on_the_results": {"notes": ["The relaxed crystal is itself among the listed phases, one from Alexandria.", "No moments survive from a start with parallel spins."]}, "run_times": {"relaxation_and_ground_state": ["The learned potential PET-MAD, first guess at the structure, which DFT may not use (14 atoms): 17 s on 4 vCPUs (AMD EPYC).", "Our DFT code, r²SCAN single point, 2 runs (14 atoms): 16 s (100 k-points, light settings) and 25 s (30 k-points, spin-polarised) on 4 vCPUs (AMD EPYC).", "Our DFT code, r²SCAN single point, 2 runs (14 atoms): 7 s (100 k-points, spin-polarised, light settings) and 14 s (240 k-points) on 16 vCPUs (AMD EPYC).", "Our DFT code, r²SCAN relaxation (14 atoms, 100 k-points, 4 steps): 16 s on 16 vCPUs (AMD EPYC).", "Our DFT code, r²SCAN single point with band energies (14 atoms, 120 k-points, bands at 183 k-points): 17 s on 16 vCPUs (AMD EPYC).", "Our DFT code, r²SCAN single point with density of states (14 atoms, 50 k-points, 400-point k-mesh for the density of states): 25 s on 16 vCPUs (Intel Xeon).", "Our DFT code, r²SCAN+SOC single point with density of states (14 atoms, 50 k-points, 400-point k-mesh for the density of states): 40 s on 16 vCPUs (AMD EPYC).", "Together these used 36 vCPU-minutes."]}}